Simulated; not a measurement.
{"formula": "Li2SiO3", "space_group": "Cmc2_1", "property": "an insulator's optical gap, which is its quasiparticle gap less the exciton's binding", "method": {"name": "G₀W₀ with the Bethe–Salpeter equation, starting from the crystal as relaxed in r²SCAN", "program": "dft", "as_run": ["Optical gap by G₀W₀ and the Bethe–Salpeter equation, in the DFT code, from r²SCAN's states on its structure from r²SCAN. Spin–orbit coupling, phonons and the ions' screening are left out."], "by_quantity": ["optical gap: G₀W₀ and the Bethe–Salpeter equation, for the lowest exciton, which may be dark or indirect; estimated for the indirect exciton, with the direct one at 8.12 eV"], "in_general": "The lowest singlet exciton's binding energy is taken off G₀W₀'s gap from r²SCAN, which copper can make 1 eV too low. Spin–orbit coupling, phonons and the ions' screening are left out. The result missed 45 measured optical gaps above 3 eV by 0.4 eV on average, against HSE06's 0.8. It was 0.3 eV too high in d⁰ and f⁰ oxides under 5 eV, probably partly because our basis is incomplete, and averaged 0.3 too low above 5 eV. The DFT code calculates the quasiparticle levels and solves the equation. Our own scripts extrapolate both in k-points and basis, subtract the binding from the gap, and use the Wannier–Mott formula for an exciton that is too wide.", "caveats": ["No parameter was fitted to measurement, but r²SCAN is G₀W₀'s usual start here because it came nearest to measured gaps in tests, which may have included this crystal."]}, "notes": ["Optical gap by G₀W₀ and the Bethe–Salpeter equation, in the DFT code, from r²SCAN's states on its structure from r²SCAN. Spin–orbit coupling, phonons and the ions' screening are left out."], "values": {"optical_gap_by_G₀W₀_and_the_Bethe–Salpeter_equation_in_eV": "7.77 (estimated for the indirect exciton, with the direct one at 8.12 eV)", "energy_of_the_lowest_direct_exciton_by_G₀W₀_and_the_Bethe–Salpeter_equation_in_eV": 8.12, "excess_of_the_least_direct_gap_over_the_band_gap_by_G₀W₀_before_the_exciton_in_eV": 0.36, "binding_energy_of_the_exciton_that_the_optical_gap_counts_in_eV": 1.22, "band_gap_by_G₀W₀_before_the_exciton_in_eV": 8.99, "is_found_to_have_a_dark_or_weak_lowest_exciton_with_no_bright_line_within_0.4_eV_(counted_as_no_if_its_brightness_isn't_calculated)": false}, "structure": {"cell": {"a": 9.354, "b": 5.364, "c": 4.665}, "sites": [["Li", "8b", 0.1741, 0.1562, 0], ["Si", "4a", 0, 0.3282, 0.4959], ["O", "4a", 0, 0.3844, 0.8503], ["O", "8b", 0.1452, 0.1902, 0.4127]], "relaxed_in": "r²SCAN", "starting_structure": "a measured one from the Crystallography Open Database"}, "notes_on_the_results": {"notes": ["Band gap by G₀W₀: 8.99 eV, indirect, from the zone-boundary point k = (0, 0, 0.5) to Γ. The least direct gap is 9.34 eV, at Γ. Here k is in the reciprocal axes of the conventional cell.", "On r²SCAN's bands, all moved by one shift, the equation binds the lowest singlet exciton by 1.26 eV below the least direct gap, with an electronic permittivity of 2.37 in the random-phase approximation, after numerical corrections to the 1.22 and 1.21 eV that meshes of 80 and 252 k-points give. On G₀W₀'s own levels, by a run on a coarse mesh, that becomes 1.22 eV.", "The lowest singlet is bright.", "Optical gap: 7.77 eV, with a numerical error of about 0.11 eV. That is an estimate of the indirect exciton's energy. Only the direct exciton is calculated, which lies at 8.12 eV, and the indirect one is taken to be bound as strongly. A compact exciton gains less from an indirect gap, so the real edge may lie somewhat higher. Light makes an indirect exciton only with a phonon, so absorption begins weakly."], "on_the_method": {"caveats": ["Optical gap: 7.77 eV, with a numerical error of about 0.11 eV. That is an estimate of the indirect exciton's energy."], "uncertainty_of_the_calculation": {"optical gap": "0.11 eV"}}}, "run_times": {"this_calculation": ["G₀W₀@r²SCAN quasiparticle energies with their ground state, 6 runs (12 atoms): from 22 s (2×2×2 k-mesh, 294 bands, 100 eV screening cutoff) to 7.7 min (64 k-points, 294 bands, 100 eV screening cutoff) on 4 vCPUs (AMD EPYC), summing to 17 min.", "r²SCAN single point with band energies, 3 runs (12 atoms): from 7 s (96 k-points, bands at 14 k-points) to 27 s (336 k-points, bands at 53 k-points) on 4 vCPUs (AMD EPYC), summing to 48 s.", "r²SCAN DFPT permittivity and Born charges with their ground state (12 atoms, 96 k-points): 36 s on 16 vCPUs (Intel Xeon).", "BSE@r²SCAN singlet and triplet excitons with their ground state and RPA screening, 5 runs (12 atoms): from 15 s (4×4×4 k-mesh, 13 valence and 4 conduction bands, 94 empty bands in the screening, 50 eV screening cutoff) to 2.5 min (252 k-points, 13 valence and 4 conduction bands, 94 empty bands in the screening, 50 eV screening cutoff) on 16 vCPUs, summing to 4.6 min.", "BSE@G₀W₀@r²SCAN singlet exciton with its quasiparticle energies and ground state (12 atoms, 80 k-points, 13 valence and 4 conduction bands, 266 empty bands in the screening, 100 eV screening cutoff): 2.7 min on 16 vCPUs (AMD EPYC).", "Together these used 3.3 vCPU-hours."]}}